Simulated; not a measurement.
{"material": "amorphous SiO₂/largely crystalline HfO₂ with an oxide layer of 50% Ba and 50% Yb", "family": "dipole layers between amorphous silica and largely crystalline hafnia", "design": {"dopant": "Ba", "codopant": "Yb", "share": 50}, "added_cations_1e14_per_cm2": {"Ba": 3.63, "Yb": 3.63}, "method": "Learned potentials made this structure. NEP89 quenched the two films, and PET-MAD relaxed them, and then, with every mass set to 25 u, melted the middle of the stack at 5000 K, held it at 3200 K for 4.5 ps, cooled it to 1400 K in 9 ps and then to 100 K, and relaxed it. r²SCAN in VASP at 420 eV (PAW, Γ point, dipole correction) then relaxed it for up to 12 steps, towards 0.12 eV/Å. Atoms tagged 0 stayed where the potentials put them, and those tagged 2 moved as one body. A threshold shift is the vacuum step of a blank, which is the same stack with a layer of HfO₂, less this stack's. The learned potential is poor for open 4f shells, so it melted Lu in place of Yb, and only the DFT relaxation tells the two apart. There Yb is trivalent, with its 4f electrons held in the core, so their levels are left out of the gap. Our DFT code has no PAW file of Eu, Gd or Yb with 4f in the core, so VASP calculated these cells. The undoped ones are our DFT code's.", "check_against_measurements": "This method missed its check: for six elements, differences between mean shifts were 0.32 V off, where 0.25 was allowed and predicting no change gives 0.44. That supports a large change's direction, and not its size. The other quantities are unchecked. No measured shift was compared for Ba. No measured shift was compared for Yb.", "limits": "There is no silicon channel, gate metal or fixed charge, and the layer was put at the interface by hand. The potentials have no explicit long-range electrostatics. PET-MAD's energies favour large dipoles more than r²SCAN's do, so it probably exaggerates differences between layers. The slab's free faces can set its gap. The melt's height is fixed by an assumed volume for each oxide, which the added thickness mostly repeats.", "note": "This is one small glass. Its step scatters from glass to glass by 0.6 to 1.2 V, depending on the layer, so only the mean of many is a prediction. A state's shares are of its weight inside VASP's PAW spheres, and another division would give other shares.", "zero_of_the_shifts": "The blank only adds HfO₂ to HfO₂, which should shift nothing, yet its vacuum step lies 0.26 ± 0.05 V from that of the stack with no layer, for an unknown cause. So the zero of these shifts is unsure by about that much, and those from the blank were mostly more negative than the measured ones.", "threshold_shift_of_all_cells_V": {"mean": -0.922, "standard_error": 0.08, "cells": 127, "mean_from_the_stack_with_no_layer": -0.654}, "r2SCAN": {"vacuum_step_hafnia_less_silica_eV": 1.392, "slab_gap_eV": 2.902, "highest_filled_state_shares": {"Si": 0.0, "O": 0.95, "Hf": 0.05, "Yb": 0.0, "Ba": 0.0}, "lowest_empty_state_shares": {"Si": 0.4, "O": 0.52, "Hf": 0.0, "Yb": 0.08, "Ba": 0.0}, "threshold_shift_V": -2.92, "largest_force_left_eV_per_angstrom": 0.309, "dopants": {"Ba": {"effective_coordination_number": 5.52, "oxygen_bond_angstrom": 2.73, "share_of_its_oxygens_on_Si": 0.39, "share_of_its_oxygens_on_Hf": 0.67}, "Yb": {"effective_coordination_number": 4.66, "oxygen_bond_angstrom": 2.156, "share_of_its_oxygens_on_Si": 0.53, "share_of_its_oxygens_on_Hf": 0.4}}, "Si_O_Si_bridges": 42, "oxygens_on_one_Si": 12, "O_O_bonds": 0}, "structure_from_the_learned_potentials": {"cell_angstrom": [10.5, 10.5, 29.0], "elements": "Si O O O O O O O O O Si O Si O O Si Si Si O O O O Si O O O O O Si O O Si O O O Si Si O O O O O O O O Si O Si O O Si Si Si O Si Si Si Si O O Si O O Si O O O Si O O Si O O O Hf Hf Hf O O Hf Hf O O O O Hf O O O Hf O O Hf O O O Hf O O Hf Hf Hf O Hf O O O O Hf O Hf O O O Hf Hf O O O O Hf O Hf O Hf O O O O Hf O O O O O O O Hf O O O O Hf Hf O O O Yb Yb O O Ba O Ba Yb O Ba Ba O O Yb O", "tags": "101111111000101100001001001001001111110001001000101111111000110011000111211211111111222211121212121221211221222221112122212122121222112111211222111111111111111111", "positions_angstrom": [[8.476, 3.832, 13.161], [1.604, 3.578, 8.455], [9.036, 1.422, 9.728], [10.491, 9.358, 16.295], [8.15, 4.978, 11.962], [7.903, 9.623, 9.574], [7.196, 0.775, 11.502], [4.271, 6.206, 10.651], [5.281, 9.902, 10.467], [5.848, 6.997, 8.818], [1.526, 3.075, 6.922], [8.261, 9.441, 5.191], [8.747, 1.246, 11.36], [1.726, 1.472, 6.857], [10.096, 6.593, 11.513], [1.185, 6.689, 11.011], [8.939, 3.014, 5.837], [4.393, 4.19, 6.864], [9.164, 0.213, 7.314], [5.529, 4.785, 5.806], [3.934, 1.733, 10.023], [5.599, 0.946, 6.019], [9.341, 0.075, 5.696], [0.99, 0.604, 14.53], [7.541, 5.536, 7.375], [2.897, 3.779, 6.258], [2.912, 1.403, 12.445], [0.413, 10.182, 5.434], [8.28, 0.438, 8.634], [2.22, 6.403, 12.215], [4.138, 5.215, 8.097], [7.196, 8.347, 5.823], [1.533, 5.497, 9.989], [7.124, 8.65, 11.909], [2.737, 9.981, 9.901], [1.0, 9.526, 15.059], [2.148, 8.748, 9.002], [3.63, 3.941, 11.714], [1.435, 9.415, 7.674], [3.192, 10.084, 5.786], [8.231, 4.339, 5.134], [0.537, 8.822, 13.601], [5.116, 2.912, 7.56], [6.744, 0.899, 8.349], [8.294, 6.493, 9.637], [7.1, 5.345, 5.816], [7.702, 2.66, 6.861], [7.386, 6.855, 8.319], [9.843, 4.308, 10.028], [7.171, 6.848, 5.135], [0.938, 3.997, 9.839], [4.346, 6.485, 9.067], [3.074, 2.475, 11.27], [9.655, 0.016, 11.944], [4.187, 0.17, 9.56], [9.023, 5.538, 10.73], [6.856, 9.802, 10.842], [1.708, 10.411, 6.418], [7.702, 8.119, 7.352], [9.097, 1.572, 5.045], [3.701, 5.56, 12.05], [4.454, 5.921, 13.392], [4.488, 10.1, 8.015], [6.295, 1.896, 7.158], [1.175, 8.08, 10.154], [2.548, 9.113, 15.316], [5.653, 8.899, 5.841], [4.717, 10.113, 6.406], [10.487, 3.394, 6.348], [1.488, 2.84, 10.846], [9.656, 4.511, 15.809], [3.251, 7.625, 8.627], [4.715, 5.957, 23.955], [1.174, 5.955, 20.265], [5.19, 5.95, 18.598], [6.154, 9.46, 22.428], [10.395, 2.527, 18.506], [4.022, 4.249, 18.2], [9.171, 7.657, 18.085], [7.905, 0.699, 19.838], [2.631, 7.742, 19.804], [3.735, 9.455, 19.977], [1.167, 2.431, 20.25], [6.414, 5.875, 20.3], [2.273, 5.959, 23.903], [0.903, 2.46, 22.423], [9.966, 9.459, 23.954], [5.039, 0.71, 22.137], [3.697, 5.972, 20.039], [5.248, 2.466, 18.533], [9.041, 9.446, 19.93], [10.288, 7.71, 22.14], [5.306, 9.444, 18.418], [5.04, 7.708, 22.141], [1.28, 7.672, 18.266], [10.289, 4.21, 22.139], [0.002, 9.473, 18.402], [2.273, 2.46, 23.896], [5.56, 6.167, 16.404], [8.819, 4.208, 23.532], [6.156, 2.459, 22.433], [7.837, 4.232, 19.856], [9.966, 5.959, 23.954], [7.929, 7.734, 19.895], [6.573, 7.6, 18.448], [5.039, 4.208, 22.14], [2.315, 0.707, 21.941], [9.288, 4.284, 18.45], [0.904, 5.96, 22.428], [2.273, 9.463, 23.901], [3.567, 4.207, 23.529], [7.524, 2.462, 23.91], [7.567, 4.205, 21.948], [6.594, 0.768, 18.336], [2.607, 4.186, 19.808], [10.462, 5.943, 18.588], [7.567, 0.715, 21.948], [1.322, 0.761, 18.171], [7.566, 7.709, 21.947], [4.714, 9.458, 23.952], [3.567, 0.708, 23.526], [6.559, 4.221, 18.237], [6.153, 5.958, 22.43], [6.447, 2.507, 20.271], [3.568, 7.708, 23.53], [7.524, 9.463, 23.901], [6.47, 9.47, 20.232], [2.317, 4.211, 21.942], [1.186, 9.481, 20.184], [8.818, 7.709, 23.53], [9.967, 2.458, 23.952], [10.288, 0.709, 22.136], [7.97, 8.139, 14.547], [3.712, 2.434, 19.962], [4.714, 2.457, 23.955], [4.062, 0.668, 18.172], [8.975, 2.436, 20.02], [2.608, 0.685, 19.775], [7.524, 5.96, 23.903], [9.275, 0.714, 18.164], [8.986, 6.031, 20.108], [2.316, 7.709, 21.946], [0.904, 9.459, 22.427], [8.819, 0.709, 23.531], [1.292, 4.174, 18.315], [0.208, 5.621, 16.386], [8.196, 5.244, 16.088], [1.183, 0.189, 12.554], [9.04, 8.367, 12.859], [9.031, 2.552, 12.259], [7.215, 3.445, 14.053], [2.606, 6.609, 16.087], [9.682, 4.391, 14.12], [5.348, 8.259, 14.048], [7.56, 7.368, 16.509], [4.023, 7.685, 18.184], [3.0, 1.416, 15.994], [7.801, 0.822, 16.013], [6.063, 9.245, 16.496], [9.87, 2.98, 16.381], [6.32, 4.272, 15.856], [5.428, 2.455, 16.454]]}, "structure_after_r2SCAN": {"cell_angstrom": [10.5, 10.5, 29.0], "elements": "Si O O O O O O O O O Si O Si O O Si Si Si O O O O Si O O O O O Si O O Si O O O Si Si O O O O O O O O Si O Si O O Si Si Si O Si Si Si Si O O Si O O Si O O O Si O O Si O O O Hf Hf Hf O O Hf Hf O O O O Hf O O O Hf O O Hf O O O Hf O O Hf Hf Hf O Hf O O O O Hf O Hf O O O Hf Hf O O O O Hf O Hf O Hf O O O O Hf O O O O O O O Hf O O O O Hf Hf O O O Yb Yb O O Ba O Ba Yb O Ba Ba O O Yb O", "tags": "101111111000101100001001001001001111110001001000101111111000110011000111211211111111222211121212121221211221222221112122212122121222112111211222111111111111111111", "positions_angstrom": [[8.77, 3.755, 12.938], [1.604, 3.578, 8.455], [9.098, 1.437, 9.616], [10.979, 9.119, 15.841], [8.212, 4.891, 11.82], [7.933, 9.612, 9.53], [7.344, 0.756, 11.47], [4.258, 6.297, 10.628], [5.339, 9.946, 10.462], [5.848, 6.997, 8.818], [1.526, 3.075, 6.922], [8.261, 9.441, 5.191], [8.896, 1.212, 11.241], [1.726, 1.472, 6.857], [10.164, 6.546, 11.426], [1.273, 6.669, 11.051], [8.939, 3.014, 5.837], [4.393, 4.19, 6.864], [9.164, 0.213, 7.314], [5.529, 4.785, 5.806], [3.995, 1.766, 9.865], [5.599, 0.946, 6.019], [9.341, 0.075, 5.696], [1.342, 0.425, 14.119], [7.541, 5.536, 7.375], [2.897, 3.779, 6.258], [3.186, 1.383, 12.298], [0.413, 10.182, 5.434], [8.28, 0.438, 8.634], [2.287, 6.317, 12.252], [4.138, 5.215, 8.097], [7.196, 8.347, 5.823], [1.631, 5.481, 10.014], [7.217, 8.597, 11.809], [2.775, 9.989, 9.91], [1.425, 9.338, 14.58], [2.178, 8.749, 8.994], [3.764, 3.96, 11.564], [1.435, 9.415, 7.674], [3.192, 10.084, 5.786], [8.231, 4.339, 5.134], [0.876, 8.708, 13.095], [5.116, 2.912, 7.56], [6.744, 0.899, 8.349], [8.344, 6.513, 9.589], [7.1, 5.345, 5.816], [7.702, 2.66, 6.861], [7.386, 6.855, 8.319], [9.918, 4.325, 9.91], [7.171, 6.848, 5.135], [1.008, 3.995, 9.858], [4.343, 6.504, 9.045], [3.216, 2.498, 11.169], [9.817, -0.032, 11.726], [4.241, 0.183, 9.547], [9.085, 5.523, 10.638], [6.917, 9.794, 10.828], [1.708, 10.411, 6.418], [7.702, 8.119, 7.352], [9.097, 1.572, 5.045], [3.781, 5.548, 12.013], [4.579, 5.803, 13.34], [4.488, 10.1, 8.015], [6.295, 1.896, 7.158], [1.261, 8.055, 10.162], [2.987, 8.93, 14.726], [5.653, 8.899, 5.841], [4.717, 10.113, 6.406], [10.487, 3.394, 6.348], [1.594, 2.808, 10.818], [10.063, 4.432, 15.403], [3.28, 7.654, 8.554], [5.231, 5.848, 23.411], [1.671, 5.823, 19.742], [5.653, 5.883, 18.131], [6.67, 9.351, 21.884], [10.859, 2.416, 17.998], [4.494, 4.191, 17.662], [9.63, 7.548, 17.61], [8.388, 0.596, 19.318], [3.102, 7.647, 19.296], [4.207, 9.361, 19.484], [1.653, 2.324, 19.706], [6.913, 5.758, 19.768], [2.79, 5.85, 23.36], [1.42, 2.35, 21.879], [10.482, 9.35, 23.411], [5.555, 0.601, 21.593], [4.175, 5.877, 19.532], [5.696, 2.335, 18.043], [9.525, 9.344, 19.421], [10.804, 7.6, 21.596], [5.746, 9.364, 17.988], [5.556, 7.599, 21.598], [1.728, 7.547, 17.794], [10.806, 4.101, 21.595], [0.466, 9.365, 17.916], [2.79, 2.35, 23.352], [6.027, 6.155, 15.957], [9.336, 4.098, 22.988], [6.673, 2.35, 21.889], [8.312, 4.116, 19.334], [10.482, 5.849, 23.411], [8.417, 7.634, 19.391], [7.02, 7.528, 17.984], [5.556, 4.099, 21.597], [2.831, 0.598, 21.397], [9.754, 4.182, 17.929], [1.421, 5.851, 21.885], [2.79, 9.354, 23.358], [4.083, 4.098, 22.985], [8.041, 2.353, 23.367], [8.084, 4.095, 21.404], [7.034, 0.673, 17.849], [3.083, 4.094, 19.274], [10.918, 5.843, 18.118], [8.083, 0.605, 21.404], [1.768, 0.656, 17.649], [8.082, 7.6, 21.403], [5.231, 9.349, 23.408], [4.084, 0.598, 22.982], [7.016, 4.092, 17.72], [6.67, 5.849, 21.887], [6.937, 2.404, 19.744], [4.085, 7.598, 22.986], [8.04, 9.353, 23.358], [6.97, 9.38, 19.725], [2.833, 4.101, 21.398], [1.678, 9.384, 19.648], [9.335, 7.599, 22.987], [10.484, 2.348, 23.408], [10.804, 0.599, 21.593], [8.385, 8.277, 14.289], [4.178, 2.345, 19.422], [5.231, 2.347, 23.411], [4.496, 0.559, 17.674], [9.454, 2.33, 19.482], [3.067, 0.587, 19.255], [8.041, 5.851, 23.36], [9.732, 0.595, 17.643], [9.465, 5.921, 19.598], [2.833, 7.599, 21.402], [1.42, 9.35, 21.883], [9.336, 0.599, 22.987], [1.766, 4.062, 17.782], [0.616, 5.548, 15.933], [8.593, 5.166, 15.618], [1.448, 0.113, 12.131], [9.274, 8.396, 12.568], [9.338, 2.525, 12.008], [7.596, 3.221, 13.844], [3.02, 6.385, 15.697], [10.068, 4.357, 13.702], [5.553, 8.218, 13.965], [8.03, 7.275, 16.095], [4.477, 7.596, 17.702], [3.33, 1.401, 15.537], [8.178, 0.725, 15.524], [6.451, 9.187, 16.076], [10.324, 2.884, 15.886], [6.665, 4.196, 15.528], [5.783, 2.321, 15.979]]}, "run_times": ["melt and quench of 2 cells with the learned potential PET-MAD, 64 runs (162 atoms): 2,030 to 5,521 s each on 4 vCPUs (AMD EPYC, Intel Xeon).", "r²SCAN relaxation in VASP, 128 runs (162 atoms): 865 to 6,816 s each on 16 vCPUs (AMD EPYC, Intel Xeon).", "HSE06 single point in VASP, 4 runs (162 atoms): 1,138 to 2,024 s each on 16 vCPUs (AMD EPYC, Intel Xeon)."]}